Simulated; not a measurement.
{"property": "how strain changes a hop's barrier", "host": "polar orthorhombic HfO2", "formula": "HfO2", "defect": "an interstitial Br", "symbol": "Br_i", "method": "Plane-wave PAW DFT, in a supercell of 144 sites with one k-point away from Γ, Gaussian smearing of 0.01 eV and no symmetry, at 0 K and without vibrations, dispersion or spin–orbit coupling. The starts are the lowest form and the highest saddle of the lowest path for long-range travel that a search with elastic bands had found in r²SCAN, without strain and with an older build. r²SCAN relaxed the atoms to 0.005 eV/Å without strain, and to 0.01 at each strain of the series. The saddle, to twice those forces, came from a minimum-mode search that tested its curvature and order once but not its ends, and was mostly followed by relaxations across that mode and our own Newton steps along it. HSE06 and PBEsol each moved the atoms again, without strain. Each method has its own lattice and elastic constants, and its cutoff's middle is 570 eV in r²SCAN, 510 eV in HSE06 and 510 eV in PBEsol. Each relaxed cell was searched for lower electronic states. A strained one starts from the unstrained structure and magnetic order, so another form may come lower under strain. Dipoles come from the stress less the perfect supercell's, averaged over the defect's own symmetry. Charged formation energies have Kumagai and Oba's correction, with r²SCAN's static permittivity and its slope in the strain. Their dipoles take the band edge's own slope, in place of the program's estimated offset. A barrier is a plain difference of energies.", "known_error": "This kind missed its check against measurements. The main methods missed five measured migration volumes, all small, by 93% of their mean size on average. Only one was in a host with a gap, germanium, where r²SCAN has the right sign but over twice the size. No saddle's anisotropy was checked. A migration volume can depend on the supercell's size, mostly in oxides and Ge. In r²SCAN a larger supercell changed 13 of 77 migration volumes by over 10% and 0.5 Å³, with a median of 19% among those. Ten of them were among the 32 in oxides, and two among the five in Ge.", "definitions": "Strain and stress are positive in tension. The conventional cell's a lies along x and its b in the plane of x and y, and tensors are listed as xx, yy, zz, yz, xz and xy. The elastic dipole is minus the formation energy's slope in the strain, with the atoms' chemical potentials fixed. The relaxation volume is that energy's slope in the pressure, where 1 Å³ is 6.24 meV/GPa. It's the crystal's change of volume at a fixed number of sites. An atom's listed neighbours are only its nearest, and may leave out bonds that are over about a tenth longer. A charged defect's values depend on where its electrons go, and have the Fermi level tied to the valence band's top unless they name the conduction band. Where a strain splits either edge, dipoles and slopes take its mean. The barrier is the saddle's energy over the lowest form's, which needn't lie beside it, and leaves out the defect's formation. The migration dipole is the saddle's less the mean over the lowest form's orientations, and a positive migration volume means that pressure raises the barrier. Under biaxial strain the crystal is a film on the named plane with a free face, and under uniaxial stress a bar along the named direction with free sides, both by linear elasticity.", "notes": ["In its lowest form the added Br has taken a site of O, and the lattice nearby has made room for the O that it ousted.", "Another saddle on the path lay within 0.15 eV of this one, and could become the highest under strain.", "This charge needn't be the stable one at a given Fermi level.", "Without strain, one such path runs only along one line, or any equivalent one, and the search found none as low that spreads further."], "host_crystal": {"space_group": "Pca2_1", "a_b_c_Å": {"r²SCAN": [5.246, 5.03, 5.059], "HSE06": [5.245, 5.034, 5.061], "PBEsol": [5.228, 5.018, 5.042]}, "volume_per_atom_Å3": {"r²SCAN": 11.12, "HSE06": 11.14, "PBEsol": 11.02}, "bulk_modulus_GPa": {"r²SCAN": 223, "HSE06": 222, "PBEsol": 222}, "elastic_constants_in_r²SCAN_GPa": {"C11": 391, "C12": 149, "C13": 112, "C22": 419, "C23": 134, "C33": 411, "C44": 98, "C55": 94, "C66": 138}, "band_gap_eV": {"r²SCAN": 4.94, "HSE06": 6.09, "PBEsol": 4.34}, "gap_under_pressure_meV_per_GPa": {"r²SCAN": 11.1, "HSE06": 8.8, "PBEsol": 11.4}}, "lowest_form": {"charge": 1, "net_spin_μB": 0, "structure_in_r²SCAN": {"point_group_within_0.1_Å": "1", "in_words": "One Br has 3 Hf at 2.43 to 2.58 Å, 6 O at 2.62 to 2.90 Å and 1 Hf at 3.10 Å, and lies 0.41 Å from a site of O, which in the perfect crystal has 3 neighbours at a mean 2.10 Å. One O has 1 O at 1.45 Å and 2 Hf at 2.06 to 2.11 Å, and lies 0.62 Å from a site of O, which in the perfect crystal has 3 neighbours at a mean 2.10 Å. One O has 1 O at 1.45 Å and 2 Hf at 2.17 to 2.18 Å, and lies 0.87 Å from a site of O, which in the perfect crystal has 3 neighbours at a mean 2.10 Å. The host's other largest moves are Hf by 0.54 Å and O by 0.37 Å.", "nearest_atoms_Å": ["O -0.88 0.02 -0.71", "O -0.79 -0.54 0.62", "Br 1.67 0.52 0.09", "Hf -1.25 -1.34 -2.22", "Hf -1.61 1.46 0.64", "Hf 1.02 -1.76 0.65", "O 0.66 -0.45 2.63", "Hf 3.93 1.56 0.57", "Hf 1.35 1.55 -2.25", "O 2.72 2.75 -0.79", "O 0.09 2.54 -0.85", "O 3.27 0.51 2.43", "Hf 1.46 1.39 3.06"]}, "Bader_charges_and_volumes_in_r²SCAN": "Br -0.58 e and 19.7 Å³; O -0.71 e and 9.2 Å³; O -0.75 e and 9.3 Å³; the perfect host's Hf +2.74 e and 9.8 Å³; the perfect host's O -1.37 e and 11.8 Å³", "elastic_dipole_eV": {"r²SCAN": [27.3, 22.9, 30.1, -3.5, 4.7, 6.6], "HSE06": [27.3, 23.2, 30.5, -3.8, 4.8, 6.6], "PBEsol": [25.8, 21.0, 27.2, -3.0, 4.7, 6.2]}, "relaxation_volume_Å3": {"r²SCAN": 19.4, "HSE06": 19.7, "PBEsol": 17.9}, "relaxation_volume_with_the_Fermi_level_at_the_conduction_band_Å3": {"r²SCAN": 21.2, "HSE06": 21.1, "PBEsol": 19.8}}, "saddle": {"charge": 1, "net_spin_μB": 0, "structure_in_r²SCAN": {"point_group_within_0.1_Å": "1", "in_words": "One Br lies between the sites, with 1 O at 1.84 Å, 1 Hf at 2.41 Å and 1 Hf at 2.66 Å. One O has 1 Br at 1.84 Å, 1 Hf at 2.09 Å, 1 Hf at 2.27 Å and 1 Hf at 2.65 Å, and lies 0.92 Å from a site of O, which in the perfect crystal has 3 neighbours at a mean 2.10 Å. The host's other largest moves are Hf by 0.64 Å, O by 0.54 Å, O by 0.39 Å and O by 0.34 Å.", "nearest_atoms_Å": ["O 0.17 -0.28 -0.86", "Br -0.17 0.28 0.86", "Hf -0.26 1.29 -2.17", "Hf -0.58 -2.04 0.36", "O -1.03 -0.37 2.93", "O 1.69 0.43 2.72", "Hf 2.33 -1.37 -1.94", "Hf 2.25 1.36 0.71", "O -1.76 -3.06 -0.86"]}, "Bader_charges_and_volumes_in_r²SCAN": "Br +0.19 e and 15.7 Å³; O -1.03 e and 10.0 Å³", "elastic_dipole_eV": {"r²SCAN": [20.7, 19.5, 32.9, 5.8, 6.6, 8.9], "HSE06": [20.8, 19.8, 33.3, 5.9, 6.8, 8.7], "PBEsol": [19.3, 17.8, 30.0, 5.2, 5.7, 9.0]}, "relaxation_volume_Å3": {"r²SCAN": 17.7, "HSE06": 17.9, "PBEsol": 16.4}, "relaxation_volume_with_the_Fermi_level_at_the_conduction_band_Å3": {"r²SCAN": 19.5, "HSE06": 19.4, "PBEsol": 18.2}}, "hop": {"largest_moves_between_its_ends": "Br by (-1.2, -0.1, 0.7) Å and O by (0.3, 0.4, 0.6) Å", "barrier_eV": {"r²SCAN": 1.04, "HSE06": 1.21, "PBEsol": 0.78}, "migration_dipole_eV": {"r²SCAN": [-6.6, -3.4, 2.7, 5.8, 6.6, 8.9], "HSE06": [-6.6, -3.4, 2.7, 5.9, 6.8, 8.7], "PBEsol": [-6.6, -3.3, 2.8, 5.2, 5.7, 9.0]}, "migration_volume_Å3": {"r²SCAN": -1.7, "HSE06": -1.8, "PBEsol": -1.6}, "slopes_of_the_barrier": {"meV_per_%_of_biaxial_strain": {"(0 0 1)": {"r²SCAN": 117, "HSE06": 115, "PBEsol": 117}}, "meV_per_%_of_strain_under_uniaxial_stress": {"[1 0 0]": {"r²SCAN": 61, "HSE06": 60, "PBEsol": 61}}}, "classical_rates_with_an_assumed_prefactor_of_1e13_per_s": {"at_400_°C": {"log10_of_hops_per_s": {"r²SCAN": 5.2, "HSE06": 4.0, "PBEsol": 7.2}, "factor_at_1_GPa_of_pressure": {"r²SCAN": 1.2, "HSE06": 1.2, "PBEsol": 1.2}, "range_of_the_methods_in_decades": 3.2}}}, "agreement_of_the_methods": "Each of the defect's volumes and slopes has 3 methods. Of the 7 that aren't close to zero, they agree on every sign, and their range is a median 7% of the largest size.", "series_in_r²SCAN": {"hydrostatic_pressure": {"volume_change_%": [-1.5, 0.0, 1.5], "pressure_GPa": [3.49, 0.0, -3.19], "lowest_form": {"mean_distance_from_Br_to_its_3_nearest_Hf_Å": [2.508, 2.516, 2.526]}, "saddle": {"mean_distance_from_Br_to_its_1_nearest_O_Å": [1.837, 1.841, 1.845]}, "barrier_eV": [1.008, 1.043, 1.082]}, "biaxial_strain_on_(0 0 1)": {"strain_%": [-2.0, -1.0, 0.0, 1.0, 2.0], "stress_GPa": [-10.48, -5.03, 0.0, 4.53, 8.4], "volume_change_per_unit_strain": 1.4, "lowest_form": {"mean_distance_from_Br_to_its_3_nearest_Hf_Å": [2.502, 2.508, 2.516, 2.526, 2.538]}, "saddle": {"mean_distance_from_Br_to_its_1_nearest_O_Å": [1.838, 1.839, 1.841, 1.841, 1.845]}, "barrier_eV": [0.794, 0.923, 1.043, 1.159, 1.277]}, "uniaxial_stress_along_[1 0 0]": {"strain_%": [-1.0, 0.0, 1.0], "stress_GPa": [-3.38, 0.0, 3.15], "volume_change_per_unit_strain": 0.52, "lowest_form": {"mean_distance_from_Br_to_its_3_nearest_Hf_Å": [2.512, 2.516, 2.521]}, "saddle": {"mean_distance_from_Br_to_its_1_nearest_O_Å": [1.842, 1.841, 1.838]}, "barrier_eV": [0.981, 1.043, 1.103]}}, "run_times": ["r²SCAN relaxation and search for lower states of the perfect supercell, in the DFT code (144 atoms): 171 s on 16 vCPUs (AMD EPYC).", "r²SCAN relaxation and search for lower states, in the DFT code (145 atoms): 317 s on 16 vCPUs (Intel Xeon).", "r²SCAN relaxations and searches for lower states under strain of the perfect supercell, in the DFT code, 3 runs (144 atoms): 252 to 462 s each on 16 vCPUs (AMD EPYC).", "r²SCAN relaxations and searches for lower states under strain, in the DFT code (145 atoms): 1,175 s on 16 vCPUs (AMD EPYC).", "r²SCAN saddle search and search for lower states, in the DFT code (145 atoms): 2,484 s on 16 vCPUs (Intel Xeon).", "r²SCAN saddle searches and searches for lower states under strain, in the DFT code (145 atoms): 4,016 s on 16 vCPUs (Intel Xeon).", "HSE06 relaxation and search for lower states of the perfect supercell, in the DFT code (144 atoms): 43 s on one H200.", "HSE06 relaxation and search for lower states, in the DFT code (145 atoms): 42 s on one H100.", "HSE06 saddle search and search for lower states, in the DFT code (145 atoms): 51 s on one H100.", "PBEsol relaxation and search for lower states of the perfect supercell, in the DFT code (144 atoms): 105 s on 8 vCPUs (AMD EPYC).", "PBEsol relaxation and search for lower states, in the DFT code (145 atoms): 143 s on 8 vCPUs (AMD EPYC).", "PBEsol saddle search and search for lower states, in the DFT code (145 atoms): 196 s on 8 vCPUs (AMD EPYC)."]}